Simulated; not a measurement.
{"material": "amorphous Co₈₂P₁₈", "nominal_atomic_percent": {"Co": 82.0, "P": 18.0}, "how_its_cells_were_made": "The learned potential PET-OMat-S 1.0 cooled 4 melts of about 100 atoms (starting temperature 1500 to 1600 K) at 17 to 18 K/ps, with its pressure corrected to DFT's, to 45% of their starting temperature, and then to 300 K in a few ps. VASP, in r²SCAN at one k-point, with collinear spin from a ferromagnetic start, then relaxed each glass's atoms and volume at 0 K. So fast a quench leaves more disorder than a real glass has, and the composition may really crystallise or unmix.", "cell": "Number 3 of 4. One cell's values scatter about the glass's.", "atoms_in_the_cell": {"Co": 82, "P": 18}, "structure": {"method": "A learned potential's quench, relaxed in r²SCAN by VASP.", "cubic_cell_side_angstrom": 10.28, "positions_angstrom": {"Co": [[4.14, 7.05, 0.86], [7.11, 5.37, 9.28], [9.04, 9.76, 2.44], [7.39, 5.84, 3.47], [0.67, 3.26, 3.84], [6.53, 1.4, 4.06], [0.26, 6.37, 10.0], [0.3, 0.71, 4.68], [2.19, 8.83, 4.95], [8.42, 7.6, 9.75], [6.89, 2.49, 6.47], [8.34, 3.88, 4.77], [3.74, 4.92, 5.55], [7.87, 3.08, 0.07], [6.97, 3.67, 2.46], [4.51, 1.8, 5.29], [9.05, 6.16, 8.0], [8.81, 2.0, 2.98], [5.22, 9.21, 0.84], [1.34, 4.8, 5.65], [1.59, 7.25, 3.2], [2.27, 1.95, 8.51], [6.3, 9.54, 8.7], [8.4, 7.14, 5.75], [0.02, 9.06, 0.42], [4.61, 1.61, 7.68], [5.94, 3.76, 4.61], [6.37, 8.35, 5.18], [6.32, 0.23, 6.43], [4.68, 2.56, 2.49], [2.34, 2.69, 6.09], [2.5, 8.87, 0.27], [10.24, 8.44, 4.28], [1.63, 3.84, 10.05], [5.57, 1.21, 10.05], [4.67, 5.05, 9.81], [4.38, 7.91, 8.81], [8.53, 5.44, 1.07], [5.46, 7.44, 2.94], [5.98, 3.35, 8.7], [8.29, 9.85, 4.89], [10.13, 3.08, 1.15], [2.66, 0.95, 3.81], [9.99, 5.86, 4.09], [0.73, 5.18, 1.84], [8.87, 0.92, 6.93], [7.52, 1.35, 8.79], [6.91, 1.3, 1.66], [1.17, 10.05, 8.74], [5.83, 6.14, 5.22], [3.65, 0.03, 9.17], [2.69, 0.28, 6.46], [9.04, 9.74, 8.76], [10.13, 2.95, 6.22], [8.49, 3.56, 7.9], [0.54, 6.98, 6.28], [4.16, 7.52, 6.19], [3.7, 2.68, 10.21], [6.68, 9.53, 2.97], [9.81, 7.37, 1.95], [4.51, 9.71, 4.83], [2.28, 5.13, 3.54], [4.73, 5.13, 3.21], [3.42, 0.63, 1.25], [4.99, 5.71, 7.63], [2.24, 2.84, 2.01], [7.16, 5.03, 6.7], [3.29, 4.8, 1.31], [0.79, 4.57, 7.96], [10.1, 2.17, 8.94], [1.36, 1.13, 0.39], [6.12, 5.67, 1.34], [3.48, 8.8, 2.69], [3.29, 3.99, 8.04], [6.75, 7.27, 7.69], [7.41, 7.63, 1.63], [9.15, 1.01, 0.52], [0.17, 9.32, 6.52], [2.66, 6.11, 9.25], [7.55, 9.66, 0.44], [2.25, 8.26, 7.55], [1.26, 9.54, 2.42]], "P": [[6.19, 7.35, 9.99], [0.2, 7.95, 8.47], [8.47, 1.77, 5.05], [9.12, 4.26, 2.79], [0.76, 1.18, 7.04], [4.51, 9.47, 7.13], [8.14, 7.93, 3.67], [3.63, 6.94, 4.14], [5.07, 3.65, 6.69], [1.94, 6.84, 1.06], [9.46, 5.12, 6.16], [2.59, 6.09, 7.07], [0.56, 1.33, 2.49], [7.9, 9.07, 6.95], [3.24, 3.24, 4.04], [5.75, 3.43, 0.69], [4.83, 0.39, 2.88], [9.57, 4.43, 9.65]]}}, "density": {"method": "The volume that VASP's r²SCAN gave after the learned potential's quench.", "known_error": "Against 31 measured amorphous metals it was 3% high on average, and its root-mean-square error in a change was 9%.", "g_per_cm3": 8.24}}